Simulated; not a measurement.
{"formula": "KCe2N3", "space_group": "P6_3/mmc", "property": "refractive index and optical absorption", "method": {"name": "r²SCAN by independent particles, moved to HSE06's gap, without excitons, local fields, phonons or spin–orbit coupling", "program": "dft", "known_error": "In our tests on 54 crystals with direct gaps over 1.2 eV, it missed the refractive index measured below the gap by 3% on average, while Abbe numbers were about a quarter too high, and absorption near the edge was often only half the measured."}, "notes": ["r²SCAN misplaces the f levels of Ce, so the transitions from or to them are unreliable.", "The onsets share the error of HSE06's gap. In our three tests on gaps that end in an empty f level, HSE06 without spin–orbit coupling lay 0 to 1.1 eV above the measured optical gap.", "The remaining notes are on the crystal's structure and ground state.", "The gap in r²SCAN is typically 20 to 30% too narrow, by our tests."], "caution": "Some of these results are doubtful; see the notes after them.", "values": {"refractive_index_at_long_wavelengths": 2.67, "electronic_permittivity": 7.11, "refractive_index_at_589_nm": 2.98, "refractive_index_at_589_nm_by_polarisation": {"across c": 3.12, "along c": 2.67}, "birefringence_at_long_wavelengths": 0.343, "birefringence_at_589_nm": 0.453, "abbe_number": null, "onset_of_direct_absorption_at_1_per_μm_eV": 2.6, "onset_above_band_gap_eV": 0.13, "onset_of_direct_absorption_at_10_per_μm_eV": 2.8, "direct_absorption_at_589_nm_per_μm": 0, "efficiency_of_an_ideal_solar_cell_0.5_μm_thick_by_direct_absorption_percent": 10.4}, "structure": {"cell": {"a": 3.626, "c": 18.522}, "sites": [["K", "2b", 0, 0, 0.25], ["Ce", "4f", "1/3", "2/3", 0.0816], ["N", "2a", 0, 0, 0], ["N", "4f", "1/3", "2/3", 0.6329]], "relaxed_in": "r²SCAN", "starting_structure": "a guess, made by putting other elements into another crystal's structure, and relaxing or resizing it with learned potentials"}, "ground_state": {"method": "r²SCAN", "program": "dft", "energy_above_hull_meV_per_atom": 0, "magnetic_order": "none"}, "notes_on_the_results": {"notes": ["Every transition is moved up by 1.08 eV, which makes the least direct gap 2.47 eV, as in HSE06. That is also its band gap.", "The transition across r²SCAN's least direct gap, at M, is forbidden or nearly so: its Kane energy 2|p|²/m is under 0.01 eV. No transition at that point up to 3.0 eV higher has a mean Kane energy of 1 eV.", "Some polarisation reaches 1 per μm at 2.59 eV, and at 2.73 eV all of them do, a spread of 0.14 eV. By axis, it is first reached at 2.59 eV across c and 2.73 eV along c.", "Up to 9 eV, the mean ε₂, smoothed by 0.1 eV, has peaks of 9.7 at 3.5 eV, 4.4 at 7.1 eV and 5.0 at 8.1 eV.", "The mean index rises by 0.4380 from 656 to 486 nm, for an Abbe number of 4.5, which doesn't count, since the crystal absorbs at or near those wavelengths.", "Sunlight (AM1.5G) offers 6.6 mA/cm² above the band gap of 2.47 eV, of which a film 500 nm thick on a mirror, with no reflection at its front, absorbs 5.2. With only the radiative loss of a perfect absorber with that gap, a film's efficiency would be 10.4%.", "Spin–orbit coupling, which is left out, narrows the least direct gap by 0.14 eV, and may move the onsets by as much."]}, "run_times": {"this_property": ["HSE06 single point with band energies (12 atoms, 128 k-points, bands at 4 k-points): 2.5 min on 16 vCPUs (AMD EPYC).", "r²SCAN single point with independent-particle optics (12 atoms, 128 k-points, 139 bands, k·p interpolation between the k-points): 99 s on 4 vCPUs (Intel Xeon).", "r²SCAN single point with independent-particle optics (12 atoms, 128 k-points, 1 k-point for the optics, 65 empty bands): 26 s on 4 vCPUs (Intel Xeon).", "Together these used 49 vCPU-minutes."]}}